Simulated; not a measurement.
{"material": "amorphous HfSrO₃ on GaN", "family": "amorphous insulators on GaN and silicon carbide", "design": {"channel": "GaN", "host": "Sr", "guest": "Hf", "share": 0.5, "nitrogen": 0}, "what": "one periodic stack of amorphous HfSrO₃ and GaN(0001), with two interfaces", "formula": "Ga120Hf21Sr21H18N120O72", "method": "Quenched from the melt with the learned potential PET-MAD, and partly relaxed in r²SCAN with the channel's inner planes held. The barriers use this stack's line-up, HSE06 edges for the channel, and dielectric-dependent PBE0 edges for the vibrating glass. The channel is two mirrored halves, whose backs are capped with hydrogen and face each other across a gap.", "check_against_measurements": {"summary": "Barriers for holes were compared with 18 photoemission values from three groups, mostly of simple oxides on GaN. A change of insulator within one group's values was 0.63 eV off, against 1.03 eV for predicting no change, but among the metal oxides alone it was hardly better than predicting no change. Barriers for electrons failed the same check (1.6 eV off, no better than no change), and oxynitrides, the interface's own dipole and the other properties are unchecked.", "properties": {"barrier for holes": {"bar": "missed, with an error in a change of 0.63 eV, where 0.5 was allowed and predicting no change gives 1.03", "least_change_taken_as_resolved": "0.65 eV"}}, "failed": {"barrier for electrons": "an error in a change of 1.63 eV, against a bar of 0.50 and 1.60 for predicting no change"}}, "known_limit": "Against 12 measured cases on GaN and SiC, ten of this method's conduction edges were within about 0.8 eV, as often high as low. MgO's was about 3 eV too low, and that of an oxide of Al and Ti 1.5 eV too high. So a change in the barrier for electrons between insulators was no better than predicting none.", "caveats": ["By our own rule, a cell is partly crystallised if its cations' strongest Bragg peak is over half a perfect crystal's. Glassy ones have 0.15 to 0.4 of it, and some lie between.", "The hybrid's gaps of these glasses can miss those of real films by about 2 eV either way. Silica's is 9.9 eV against a measured 8.9 (Afanas'ev and Stesmans, 2000), and MgO's barriers on GaN are 2.3 eV for holes and 0.1 for electrons, against a measured 1.2 and 2.8 (Supardan and colleagues, 2019)."], "against_photoemission": "This very pair wasn't compared. In the check's HfO₂ on GaN, the barrier for holes is 0.31 eV above the median of 2 series of measurements (whose values span 1.3 eV). This design may miss by another amount.", "quench_ps": 13.8, "partly_crystallised": false, "strongest_bragg_peak_of_the_cations": 0.244, "barriers_ev": {"electrons": 1.521, "holes": 0.961}, "r2scan_gap_at_one_k_point_ev": 2.298, "largest_force_left_ev_angstrom": 0.042, "structure_from_learned_potential": {"lattice_angstrom": [[9.567, 5.524, 0.0], [-9.567, 5.524, 0.0], [0.0, 0.0, 48.354]], "sites_fractional": [["Ga", 0.0057, 0.5157, 0.5819], ["Ga", 0.1715, 0.8388, 0.5723], ["Ga", 0.0077, 0.0035, 0.584], ["Ga", 0.1576, 0.3303, 0.578], ["Ga", 0.3476, 0.669, 0.5818], ["Ga", 0.3418, 0.186, 0.5855], ["Ga", 0.4974, 0.4963, 0.5716], ["Ga", 0.6848, 0.8275, 0.5814], ["Ga", 0.4993, 0.9998, 0.5828], ["Ga", 0.6743, 0.3413, 0.5823], ["Ga", 0.8253, 0.6753, 0.5806], ["Ga", 0.8336, 0.1718, 0.5823], ["N", 0.1812, 0.6749, 0.5666], ["N", 0.3366, 0.0127, 0.5683], ["N", 0.172, 0.1678, 0.5678], ["N", 0.3296, 0.4962, 0.5661], ["N", 0.5148, 0.8374, 0.5689], ["N", 0.5057, 0.3334, 0.5665], ["N", 0.6593, 0.6606, 0.563], ["N", 0.8415, 0.0061, 0.5689], ["N", 0.6663, 0.1692, 0.5688], ["N", 0.8355, 0.5112, 0.5679], ["N", 0.0016, 0.8365, 0.5675], ["N", 0.9947, 0.3418, 0.5671], ["Ga", 0.1681, 0.6653, 0.526], ["Ga", 0.3367, 0.0047, 0.5268], ["Ga", 0.1679, 0.1655, 0.5275], ["Ga", 0.3312, 0.4998, 0.5254], ["Ga", 0.5026, 0.8341, 0.528], ["Ga", 0.5007, 0.3306, 0.526], ["Ga", 0.6671, 0.6677, 0.5241], ["Ga", 0.8348, 0.0015, 0.5278], ["Ga", 0.6671, 0.167, 0.5278], ["Ga", 0.8332, 0.5012, 0.5274], ["Ga", 0.9983, 0.8342, 0.5262], ["Ga", 0.9978, 0.334, 0.5269], ["N", 0.0, 0.5, 0.5133], ["N", 0.1667, 0.8333, 0.5133], ["N", 0.0, 0.0, 0.5133], ["N", 0.1667, 0.3333, 0.5133], ["N", 0.3333, 0.6667, 0.5133], ["N", 0.3333, 0.1667, 0.5133], ["N", 0.5, 0.5, 0.5133], ["N", 0.6667, 0.8333, 0.5133], ["N", 0.5, 0.0, 0.5133], ["N", 0.6667, 0.3333, 0.5133], ["N", 0.8333, 0.6667, 0.5133], ["N", 0.8333, 0.1667, 0.5133], ["Ga", 0.0, 0.5, 0.4728], ["Ga", 0.1667, 0.8333, 0.4728], ["Ga", 0.0, 0.0, 0.4728], ["Ga", 0.1667, 0.3333, 0.4728], ["Ga", 0.3333, 0.6667, 0.4728], ["Ga", 0.3333, 0.1667, 0.4728], ["Ga", 0.5, 0.5, 0.4728], ["Ga", 0.6667, 0.8333, 0.4728], ["Ga", 0.5, 0.0, 0.4728], ["Ga", 0.6667, 0.3333, 0.4728], ["Ga", 0.8333, 0.6667, 0.4728], ["Ga", 0.8333, 0.1667, 0.4728], ["N", 0.1667, 0.6667, 0.4596], ["N", 0.3333, 1.0, 0.4596], ["N", 0.1667, 0.1667, 0.4596], ["N", 0.3333, 0.5, 0.4596], ["N", 0.5, 0.8333, 0.4596], ["N", 0.5, 0.3333, 0.4596], ["N", 0.6667, 0.6667, 0.4596], ["N", 0.8333, 1.0, 0.4596], ["N", 0.6667, 0.1667, 0.4596], ["N", 0.8333, 0.5, 0.4596], ["N", 0.0, 0.8333, 0.4596], ["N", 1.0, 0.3333, 0.4596], ["Ga", 0.1667, 0.6667, 0.4191], ["Ga", 0.3333, 1.0, 0.4191], ["Ga", 0.1667, 0.1667, 0.4191], ["Ga", 0.3333, 0.5, 0.4191], ["Ga", 0.5, 0.8333, 0.4191], ["Ga", 0.5, 0.3333, 0.4191], ["Ga", 0.6667, 0.6667, 0.4191], ["Ga", 0.8333, 1.0, 0.4191], ["Ga", 0.6667, 0.1667, 0.4191], ["Ga", 0.8333, 0.5, 0.4191], ["Ga", 0.0, 0.8333, 0.4191], ["Ga", 1.0, 0.3333, 0.4191], ["N", 0.0, 0.5, 0.4059], ["N", 0.1667, 0.8333, 0.4059], ["N", 0.0, 0.0, 0.4059], ["N", 0.1667, 0.3333, 0.4059], ["N", 0.3333, 0.6667, 0.4059], ["N", 0.3333, 0.1667, 0.4059], ["N", 0.5, 0.5, 0.4059], ["N", 0.6667, 0.8333, 0.4059], ["N", 0.5, 0.0, 0.4059], ["N", 0.6667, 0.3333, 0.4059], ["N", 0.8333, 0.6667, 0.4059], ["N", 0.8333, 0.1667, 0.4059], ["Ga", 0.0, 0.5, 0.3654], ["Ga", 0.1667, 0.8333, 0.3654], ["Ga", 0.0, 0.0, 0.3654], ["Ga", 0.1667, 0.3333, 0.3654], ["Ga", 0.3333, 0.6667, 0.3654], ["Ga", 0.3333, 0.1667, 0.3654], ["Ga", 0.5, 0.5, 0.3654], ["Ga", 0.6667, 0.8333, 0.3654], ["Ga", 0.5, 0.0, 0.3654], ["Ga", 0.6667, 0.3333, 0.3654], ["Ga", 0.8333, 0.6667, 0.3654], ["Ga", 0.8333, 0.1667, 0.3654], ["N", 0.1667, 0.6667, 0.3522], ["N", 0.3333, 1.0, 0.3522], ["N", 0.1667, 0.1667, 0.3522], ["N", 0.3333, 0.5, 0.3522], ["N", 0.5, 0.8333, 0.3522], ["N", 0.5, 0.3333, 0.3522], ["N", 0.6667, 0.6667, 0.3522], ["N", 0.8333, 1.0, 0.3522], ["N", 0.6667, 0.1667, 0.3522], ["N", 0.8333, 0.5, 0.3522], ["N", 0.0, 0.8333, 0.3522], ["N", 1.0, 0.3333, 0.3522], ["H", 0.3333, 1.0, 0.3311], ["H", 0.1667, 0.1667, 0.3311], ["H", 0.3333, 0.5, 0.3311], ["H", 0.5, 0.8333, 0.3311], ["H", 0.6667, 0.6667, 0.3311], ["H", 0.6667, 0.1667, 0.3311], ["H", 0.8333, 0.5, 0.3311], ["H", 0.0, 0.8333, 0.3311], ["H", 1.0, 0.3333, 0.3311], ["Ga", 0.9944, 0.499, 0.9983], ["Ga", 0.1612, 0.843, 0.002], ["Ga", 0.011, 0.9934, 0.0014], ["Ga", 0.162, 0.3325, 0.9997], ["Ga", 0.3308, 0.6666, 0.9999], ["Ga", 0.3151, 0.1486, 0.002], ["Ga", 0.4912, 0.4953, 0.9984], ["Ga", 0.6679, 0.832, 0.9979], ["Ga", 0.498, 0.9969, 0.9995], ["Ga", 0.6591, 0.3269, 0.9995], ["Ga", 0.823, 0.6564, 0.9998], ["Ga", 0.8359, 0.1648, 0.9996], ["N", 0.1623, 0.6709, 0.0117], ["N", 0.335, 0.9967, 0.0148], ["N", 0.1625, 0.168, 0.0144], ["N", 0.3288, 0.4983, 0.0134], ["N", 0.5016, 0.833, 0.0124], ["N", 0.4878, 0.3235, 0.0111], ["N", 0.6587, 0.6605, 0.0126], ["N", 0.8398, 0.9975, 0.0116], ["N", 0.6661, 0.1632, 0.0127], ["N", 0.8244, 0.4924, 0.0133], ["N", 0.9864, 0.8196, 0.015], ["N", 0.9975, 0.3343, 0.0128], ["Ga", 0.1659, 0.6666, 0.053], ["Ga", 0.3345, 0.9996, 0.0548], ["Ga", 0.1661, 0.1677, 0.0546], ["Ga", 0.3332, 0.4998, 0.0535], ["Ga", 0.5006, 0.8333, 0.0531], ["Ga", 0.499, 0.333, 0.053], ["Ga", 0.6657, 0.6661, 0.053], ["Ga", 0.8338, 0.9994, 0.053], ["Ga", 0.6668, 0.1665, 0.0532], ["Ga", 0.8326, 0.4993, 0.0534], ["Ga", 0.9976, 0.831, 0.0548], ["Ga", 0.9997, 0.3337, 0.0533], ["N", 0.0, 0.5, 0.0669], ["N", 0.1667, 0.8333, 0.0669], ["N", 0.0, 0.0, 0.0669], ["N", 0.1667, 0.3333, 0.0669], ["N", 0.3333, 0.6667, 0.0669], ["N", 0.3333, 0.1667, 0.0669], ["N", 0.5, 0.5, 0.0669], ["N", 0.6667, 0.8333, 0.0669], ["N", 0.5, 0.0, 0.0669], ["N", 0.6667, 0.3333, 0.0669], ["N", 0.8333, 0.6667, 0.0669], ["N", 0.8333, 0.1667, 0.0669], ["Ga", 0.0, 0.5, 0.1074], ["Ga", 0.1667, 0.8333, 0.1074], ["Ga", 0.0, 0.0, 0.1074], ["Ga", 0.1667, 0.3333, 0.1074], ["Ga", 0.3333, 0.6667, 0.1074], ["Ga", 0.3333, 0.1667, 0.1074], ["Ga", 0.5, 0.5, 0.1074], ["Ga", 0.6667, 0.8333, 0.1074], ["Ga", 0.5, 0.0, 0.1074], ["Ga", 0.6667, 0.3333, 0.1074], ["Ga", 0.8333, 0.6667, 0.1074], ["Ga", 0.8333, 0.1667, 0.1074], ["N", 0.1667, 0.6667, 0.1207], ["N", 0.3333, 1.0, 0.1207], ["N", 0.1667, 0.1667, 0.1207], ["N", 0.3333, 0.5, 0.1207], ["N", 0.5, 0.8333, 0.1207], ["N", 0.5, 0.3333, 0.1207], ["N", 0.6667, 0.6667, 0.1207], ["N", 0.8333, 1.0, 0.1207], ["N", 0.6667, 0.1667, 0.1207], ["N", 0.8333, 0.5, 0.1207], ["N", 0.0, 0.8333, 0.1207], ["N", 1.0, 0.3333, 0.1207], ["Ga", 0.1667, 0.6667, 0.1611], ["Ga", 0.3333, 1.0, 0.1611], ["Ga", 0.1667, 0.1667, 0.1611], ["Ga", 0.3333, 0.5, 0.1611], ["Ga", 0.5, 0.8333, 0.1611], ["Ga", 0.5, 0.3333, 0.1611], ["Ga", 0.6667, 0.6667, 0.1611], ["Ga", 0.8333, 1.0, 0.1611], ["Ga", 0.6667, 0.1667, 0.1611], ["Ga", 0.8333, 0.5, 0.1611], ["Ga", 0.0, 0.8333, 0.1611], ["Ga", 1.0, 0.3333, 0.1611], ["N", 0.0, 0.5, 0.1744], ["N", 0.1667, 0.8333, 0.1744], ["N", 0.0, 0.0, 0.1744], ["N", 0.1667, 0.3333, 0.1744], ["N", 0.3333, 0.6667, 0.1744], ["N", 0.3333, 0.1667, 0.1744], ["N", 0.5, 0.5, 0.1744], ["N", 0.6667, 0.8333, 0.1744], ["N", 0.5, 0.0, 0.1744], ["N", 0.6667, 0.3333, 0.1744], ["N", 0.8333, 0.6667, 0.1744], ["N", 0.8333, 0.1667, 0.1744], ["Ga", 0.0, 0.5, 0.2148], ["Ga", 0.1667, 0.8333, 0.2148], ["Ga", 0.0, 0.0, 0.2148], ["Ga", 0.1667, 0.3333, 0.2148], ["Ga", 0.3333, 0.6667, 0.2148], ["Ga", 0.3333, 0.1667, 0.2148], ["Ga", 0.5, 0.5, 0.2148], ["Ga", 0.6667, 0.8333, 0.2148], ["Ga", 0.5, 0.0, 0.2148], ["Ga", 0.6667, 0.3333, 0.2148], ["Ga", 0.8333, 0.6667, 0.2148], ["Ga", 0.8333, 0.1667, 0.2148], ["N", 0.1667, 0.6667, 0.2281], ["N", 0.3333, 1.0, 0.2281], ["N", 0.1667, 0.1667, 0.2281], ["N", 0.3333, 0.5, 0.2281], ["N", 0.5, 0.8333, 0.2281], ["N", 0.5, 0.3333, 0.2281], ["N", 0.6667, 0.6667, 0.2281], ["N", 0.8333, 1.0, 0.2281], ["N", 0.6667, 0.1667, 0.2281], ["N", 0.8333, 0.5, 0.2281], ["N", 0.0, 0.8333, 0.2281], ["N", 1.0, 0.3333, 0.2281], ["H", 0.3333, 1.0, 0.2492], ["H", 0.1667, 0.1667, 0.2492], ["H", 0.3333, 0.5, 0.2492], ["H", 0.5, 0.8333, 0.2492], ["H", 0.6667, 0.6667, 0.2492], ["H", 0.6667, 0.1667, 0.2492], ["H", 0.8333, 0.5, 0.2492], ["H", 0.0, 0.8333, 0.2492], ["H", 1.0, 0.3333, 0.2492], ["O", 0.3943, 0.2769, 0.6209], ["Sr", 0.1932, 0.188, 0.8589], ["Hf", 0.4661, 0.8503, 0.7158], ["O", 0.3747, 0.879, 0.7986], ["Sr", 0.0562, 0.8263, 0.9302], ["O", 0.3576, 0.7171, 0.8573], ["O", 0.348, 0.9242, 0.7359], ["Hf", 0.9744, 0.5121, 0.7584], ["O", 0.6878, 0.3621, 0.62], ["O", 0.5302, 0.8543, 0.7584], ["Sr", 0.8522, 0.0225, 0.9218], ["O", 0.6959, 0.5466, 0.6628], ["O", 0.1933, 0.411, 0.8585], ["O", 0.8289, 0.1655, 0.6215], ["Sr", 0.3192, 0.0728, 0.7982], ["O", 0.5672, 0.1565, 0.812], ["O", 0.9017, 0.9958, 0.7332], ["O", 0.9731, 0.3824, 0.7903], ["O", 0.5011, 0.6602, 0.9134], ["Hf", 0.3717, 0.4075, 0.7756], ["Hf", 0.8593, 0.0334, 0.8419], ["O", 0.8233, 0.7181, 0.7674], ["O", 0.7375, 0.1632, 0.7724], ["O", 0.6478, 0.3166, 0.9606], ["Sr", 0.6979, 0.2517, 0.7256], ["O", 0.5721, 0.5234, 0.7983], ["Hf", 0.6658, 0.5219, 0.7617], ["O", 0.9507, 0.6047, 0.9079], ["O", 0.3384, 0.5793, 0.7867], ["Sr", 0.8956, 0.4475, 0.6541], ["O", 0.9542, 0.1005, 0.8776], ["Sr", 0.9737, 0.1672, 0.771], ["O", 0.7226, 0.4225, 0.8342], ["O", 0.011, 0.6819, 0.7336], ["Hf", 0.5572, 0.3493, 0.6505], ["O", 0.4845, 0.5002, 0.9595], ["Hf", 0.8209, 0.4888, 0.9366], ["O", 0.6841, 0.8335, 0.9603], ["O", 0.3376, 0.2996, 0.8134], ["Sr", 0.4088, 0.8206, 0.9251], ["O", 0.3584, 0.6453, 0.6185], ["O", 0.0523, 0.6385, 0.8521], ["O", 0.1982, 0.9425, 0.839], ["Hf", 0.7674, 0.9204, 0.7026], ["O", 0.6674, 0.5134, 0.9152], ["Hf", 0.3152, 0.7329, 0.769], ["O", 0.6179, 0.246, 0.6739], ["Sr", 0.6158, 0.0459, 0.6532], ["O", 0.5089, 0.5389, 0.7417], ["Sr", 0.8061, 0.6465, 0.874], ["Sr", 0.982, 0.8291, 0.8099], ["Hf", 0.168, 0.7792, 0.7054], ["O", 0.835, 0.2297, 0.8399], ["O", 0.5195, 0.5395, 0.8567], ["O", 0.7789, 0.7689, 0.6083], ["Sr", 0.6235, 0.1623, 0.8684], ["O", 0.7803, 0.4326, 0.7731], ["O", 0.4664, 0.2969, 0.7631], ["Hf", 0.6672, 0.1529, 0.9426], ["O", 0.8065, 0.7585, 0.7036], ["O", 0.152, 0.982, 0.9749], ["Hf", 0.6066, 0.567, 0.7007], ["O", 0.8179, 0.6499, 0.9612], ["O", 0.1143, 0.9258, 0.7063], ["O", 0.1671, 0.3237, 0.9619], ["O", 0.7574, 0.3086, 0.9122], ["O", 0.6513, 0.0194, 0.7062], ["Hf", 0.6629, 0.6748, 0.9358], ["Hf", 0.2273, 0.8064, 0.8606], ["O", 0.4396, 0.4057, 0.6809], ["Sr", 0.467, 0.3, 0.919], ["O", 0.5636, 0.7431, 0.6995], ["O", 0.9611, 0.383, 0.7294], ["O", 0.6927, 0.4749, 0.7219], ["Sr", 0.2498, 0.7648, 0.6369], ["O", 0.2482, 0.877, 0.8982], ["Hf", 0.356, 0.547, 0.8799], ["O", 0.3592, 0.849, 0.6824], ["Hf", 0.5241, 0.3892, 0.8354], ["O", 0.6691, 0.9583, 0.8203], ["Hf", 0.9642, 0.8463, 0.7386], ["O", 0.123, 0.302, 0.6144], ["O", 0.0822, 0.3027, 0.669], ["Hf", 0.9865, 0.156, 0.6403], ["O", 0.487, 0.0119, 0.9614], ["Sr", 0.1504, 0.5222, 0.8218], ["O", 0.9686, 0.4977, 0.9614], ["O", 0.0622, 0.6834, 0.6722], ["Hf", 0.5812, 0.0002, 0.7905], ["Hf", 0.7766, 0.3071, 0.808], ["O", 0.0249, 0.5793, 0.6169], ["O", 0.0107, 0.0853, 0.8167], ["Sr", 0.2903, 0.1328, 0.73], ["Sr", 0.0012, 0.4306, 0.8859], ["O", 0.226, 0.5576, 0.9094], ["O", 0.8335, 0.8051, 0.9134], ["O", 0.8074, 0.8284, 0.8415], ["O", 0.3177, 0.3774, 0.9063], ["Sr", 0.1809, 0.4174, 0.7125], ["O", 0.107, 0.9684, 0.7659], ["O", 0.0322, 0.0162, 0.6222], ["O", 0.122, 0.6608, 0.7827], ["O", 0.457, 0.2506, 0.8661], ["Sr", 0.9006, 0.7898, 0.6531], ["Sr", 0.5606, 0.7123, 0.8218], ["O", 0.4508, 0.9751, 0.6187], ["O", 0.8409, 0.9888, 0.6658], ["O", 0.2089, 0.2962, 0.7512], ["O", 0.8214, 0.1517, 0.9613], ["Sr", 0.311, 0.4408, 0.6422], ["Hf", 0.3021, 0.4862, 0.9406], ["O", 0.3245, 0.6524, 0.9626], ["O", 0.2654, 0.6621, 0.7277], ["O", 0.6296, 0.0287, 0.9102]]}, "structure_after_r2scan": {"lattice_angstrom": [[9.567, 5.524, 0.0], [-9.567, 5.524, 0.0], [0.0, 0.0, 48.354]], "sites_fractional": [["Ga", 0.0036, 0.5143, 0.5822], ["Ga", 0.1702, 0.8379, 0.5725], ["Ga", 0.0068, 0.0035, 0.5838], ["Ga", 0.1574, 0.3305, 0.5784], ["Ga", 0.346, 0.6679, 0.5817], ["Ga", 0.3408, 0.1853, 0.5853], ["Ga", 0.4972, 0.4959, 0.5723], ["Ga", 0.6838, 0.8267, 0.5815], ["Ga", 0.4982, 0.9988, 0.5829], ["Ga", 0.6731, 0.3403, 0.5824], ["Ga", 0.8248, 0.6744, 0.5808], ["Ga", 0.8329, 0.171, 0.5823], ["N", 0.1793, 0.6738, 0.5667], ["N", 0.3356, 0.0115, 0.5683], ["N", 0.1712, 0.168, 0.5678], ["N", 0.3294, 0.4956, 0.5662], ["N", 0.5136, 0.8366, 0.5689], ["N", 0.5053, 0.333, 0.5666], ["N", 0.6593, 0.6602, 0.5631], ["N", 0.8406, 0.0053, 0.5688], ["N", 0.6656, 0.1686, 0.5688], ["N", 0.8342, 0.5102, 0.5679], ["N", 0.0005, 0.8361, 0.5675], ["N", 0.9941, 0.3411, 0.5672], ["Ga", 0.1679, 0.6651, 0.5262], ["Ga", 0.3365, 0.0047, 0.527], ["Ga", 0.1678, 0.1658, 0.5276], ["Ga", 0.3313, 0.4996, 0.5257], ["Ga", 0.5028, 0.8342, 0.5281], ["Ga", 0.5008, 0.3308, 0.5262], ["Ga", 0.6669, 0.6674, 0.5243], ["Ga", 0.8347, 0.0015, 0.5279], ["Ga", 0.667, 0.1669, 0.528], ["Ga", 0.833, 0.5012, 0.5276], ["Ga", 0.998, 0.8341, 0.5264], ["Ga", 0.9978, 0.334, 0.5271], ["N", 0.0, 0.5, 0.5133], ["N", 0.1667, 0.8333, 0.5133], ["N", 0.0, 0.0, 0.5133], ["N", 0.1667, 0.3333, 0.5133], ["N", 0.3333, 0.6667, 0.5133], ["N", 0.3333, 0.1667, 0.5133], ["N", 0.5, 0.5, 0.5133], ["N", 0.6667, 0.8333, 0.5133], ["N", 0.5, 0.0, 0.5133], ["N", 0.6667, 0.3333, 0.5133], ["N", 0.8333, 0.6667, 0.5133], ["N", 0.8333, 0.1667, 0.5133], ["Ga", 0.0, 0.5, 0.4728], ["Ga", 0.1667, 0.8333, 0.4728], ["Ga", 0.0, 0.0, 0.4728], ["Ga", 0.1667, 0.3333, 0.4728], ["Ga", 0.3333, 0.6667, 0.4728], ["Ga", 0.3333, 0.1667, 0.4728], ["Ga", 0.5, 0.5, 0.4728], ["Ga", 0.6667, 0.8333, 0.4728], ["Ga", 0.5, 0.0, 0.4728], ["Ga", 0.6667, 0.3333, 0.4728], ["Ga", 0.8333, 0.6667, 0.4728], ["Ga", 0.8333, 0.1667, 0.4728], ["N", 0.1667, 0.6667, 0.4596], ["N", 0.3333, 1.0, 0.4596], ["N", 0.1667, 0.1667, 0.4596], ["N", 0.3333, 0.5, 0.4596], ["N", 0.5, 0.8333, 0.4596], ["N", 0.5, 0.3333, 0.4596], ["N", 0.6667, 0.6667, 0.4596], ["N", 0.8333, 1.0, 0.4596], ["N", 0.6667, 0.1667, 0.4596], ["N", 0.8333, 0.5, 0.4596], ["N", 0.0, 0.8333, 0.4596], ["N", 1.0, 0.3333, 0.4596], ["Ga", 0.1667, 0.6667, 0.4191], ["Ga", 0.3333, 1.0, 0.4191], ["Ga", 0.1667, 0.1667, 0.4191], ["Ga", 0.3333, 0.5, 0.4191], ["Ga", 0.5, 0.8333, 0.4191], ["Ga", 0.5, 0.3333, 0.4191], ["Ga", 0.6667, 0.6667, 0.4191], ["Ga", 0.8333, 1.0, 0.4191], ["Ga", 0.6667, 0.1667, 0.4191], ["Ga", 0.8333, 0.5, 0.4191], ["Ga", 0.0, 0.8333, 0.4191], ["Ga", 1.0, 0.3333, 0.4191], ["N", 0.0, 0.5, 0.4059], ["N", 0.1667, 0.8333, 0.4059], ["N", 0.0, 0.0, 0.4059], ["N", 0.1667, 0.3333, 0.4059], ["N", 0.3333, 0.6667, 0.4059], ["N", 0.3333, 0.1667, 0.4059], ["N", 0.5, 0.5, 0.4059], ["N", 0.6667, 0.8333, 0.4059], ["N", 0.5, 0.0, 0.4059], ["N", 0.6667, 0.3333, 0.4059], ["N", 0.8333, 0.6667, 0.4059], ["N", 0.8333, 0.1667, 0.4059], ["Ga", 0.0, 0.5, 0.3654], ["Ga", 0.1667, 0.8333, 0.3654], ["Ga", 0.0, 0.0, 0.3654], ["Ga", 0.1667, 0.3333, 0.3654], ["Ga", 0.3333, 0.6667, 0.3654], ["Ga", 0.3333, 0.1667, 0.3654], ["Ga", 0.5, 0.5, 0.3654], ["Ga", 0.6667, 0.8333, 0.3654], ["Ga", 0.5, 0.0, 0.3654], ["Ga", 0.6667, 0.3333, 0.3654], ["Ga", 0.8333, 0.6667, 0.3654], ["Ga", 0.8333, 0.1667, 0.3654], ["N", 0.1667, 0.6667, 0.3522], ["N", 0.3333, 1.0, 0.3522], ["N", 0.1667, 0.1667, 0.3522], ["N", 0.3333, 0.5, 0.3522], ["N", 0.5, 0.8333, 0.3522], ["N", 0.5, 0.3333, 0.3522], ["N", 0.6667, 0.6667, 0.3522], ["N", 0.8333, 1.0, 0.3522], ["N", 0.6667, 0.1667, 0.3522], ["N", 0.8333, 0.5, 0.3522], ["N", 0.0, 0.8333, 0.3522], ["N", 1.0, 0.3333, 0.3522], ["H", 0.3333, 1.0, 0.3311], ["H", 0.1667, 0.1667, 0.3311], ["H", 0.3333, 0.5, 0.3311], ["H", 0.5, 0.8333, 0.3311], ["H", 0.6667, 0.6667, 0.3311], ["H", 0.6667, 0.1667, 0.3311], ["H", 0.8333, 0.5, 0.3311], ["H", 0.0, 0.8333, 0.3311], ["H", 1.0, 0.3333, 0.3311], ["Ga", 0.9971, 0.4996, 0.9983], ["Ga", 0.1582, 0.843, 0.0006], ["Ga", 0.0119, 0.9895, 0.9999], ["Ga", 0.164, 0.3319, 0.9996], ["Ga", 0.3321, 0.6672, 0.9993], ["Ga", 0.3275, 0.1607, 0.0049], ["Ga", 0.4954, 0.4998, 0.9988], ["Ga", 0.6702, 0.8333, 0.9979], ["Ga", 0.498, 0.9967, 0.9989], ["Ga", 0.6638, 0.3281, 0.9995], ["Ga", 0.8252, 0.6571, 0.0001], ["Ga", 0.8377, 0.1646, 0.9995], ["N", 0.1646, 0.6728, 0.0114], ["N", 0.3339, 0.9979, 0.0139], ["N", 0.1643, 0.165, 0.0139], ["N", 0.3303, 0.4987, 0.0134], ["N", 0.5027, 0.8337, 0.0123], ["N", 0.4963, 0.3307, 0.0121], ["N", 0.6618, 0.6633, 0.0129], ["N", 0.8425, 0.9983, 0.0116], ["N", 0.6668, 0.1624, 0.0126], ["N", 0.8275, 0.493, 0.0135], ["N", 0.9869, 0.8192, 0.0157], ["N", 0.9995, 0.3341, 0.0128], ["Ga", 0.1661, 0.6672, 0.0526], ["Ga", 0.334, 0.9985, 0.0544], ["Ga", 0.165, 0.1669, 0.0544], ["Ga", 0.3332, 0.5001, 0.0533], ["Ga", 0.5008, 0.8332, 0.0528], ["Ga", 0.5011, 0.3348, 0.0536], ["Ga", 0.6664, 0.6668, 0.053], ["Ga", 0.8345, 0.9994, 0.0526], ["Ga", 0.6669, 0.1662, 0.0531], ["Ga", 0.8331, 0.4996, 0.0534], ["Ga", 0.9977, 0.8311, 0.0548], ["Ga", 0.9998, 0.3338, 0.0531], ["N", 0.0, 0.5, 0.0669], ["N", 0.1667, 0.8333, 0.0669], ["N", 0.0, 0.0, 0.0669], ["N", 0.1667, 0.3333, 0.0669], ["N", 0.3333, 0.6667, 0.0669], ["N", 0.3333, 0.1667, 0.0669], ["N", 0.5, 0.5, 0.0669], ["N", 0.6667, 0.8333, 0.0669], ["N", 0.5, 0.0, 0.0669], ["N", 0.6667, 0.3333, 0.0669], ["N", 0.8333, 0.6667, 0.0669], ["N", 0.8333, 0.1667, 0.0669], ["Ga", 0.0, 0.5, 0.1074], ["Ga", 0.1667, 0.8333, 0.1074], ["Ga", 0.0, 0.0, 0.1074], ["Ga", 0.1667, 0.3333, 0.1074], ["Ga", 0.3333, 0.6667, 0.1074], ["Ga", 0.3333, 0.1667, 0.1074], ["Ga", 0.5, 0.5, 0.1074], ["Ga", 0.6667, 0.8333, 0.1074], ["Ga", 0.5, 0.0, 0.1074], ["Ga", 0.6667, 0.3333, 0.1074], ["Ga", 0.8333, 0.6667, 0.1074], ["Ga", 0.8333, 0.1667, 0.1074], ["N", 0.1667, 0.6667, 0.1207], ["N", 0.3333, 1.0, 0.1207], ["N", 0.1667, 0.1667, 0.1207], ["N", 0.3333, 0.5, 0.1207], ["N", 0.5, 0.8333, 0.1207], ["N", 0.5, 0.3333, 0.1207], ["N", 0.6667, 0.6667, 0.1207], ["N", 0.8333, 1.0, 0.1207], ["N", 0.6667, 0.1667, 0.1207], ["N", 0.8333, 0.5, 0.1207], ["N", 0.0, 0.8333, 0.1207], ["N", 1.0, 0.3333, 0.1207], ["Ga", 0.1667, 0.6667, 0.1611], ["Ga", 0.3333, 1.0, 0.1611], ["Ga", 0.1667, 0.1667, 0.1611], ["Ga", 0.3333, 0.5, 0.1611], ["Ga", 0.5, 0.8333, 0.1611], ["Ga", 0.5, 0.3333, 0.1611], ["Ga", 0.6667, 0.6667, 0.1611], ["Ga", 0.8333, 1.0, 0.1611], ["Ga", 0.6667, 0.1667, 0.1611], ["Ga", 0.8333, 0.5, 0.1611], ["Ga", 0.0, 0.8333, 0.1611], ["Ga", 1.0, 0.3333, 0.1611], ["N", 0.0, 0.5, 0.1744], ["N", 0.1667, 0.8333, 0.1744], ["N", 0.0, 0.0, 0.1744], ["N", 0.1667, 0.3333, 0.1744], ["N", 0.3333, 0.6667, 0.1744], ["N", 0.3333, 0.1667, 0.1744], ["N", 0.5, 0.5, 0.1744], ["N", 0.6667, 0.8333, 0.1744], ["N", 0.5, 0.0, 0.1744], ["N", 0.6667, 0.3333, 0.1744], ["N", 0.8333, 0.6667, 0.1744], ["N", 0.8333, 0.1667, 0.1744], ["Ga", 0.0, 0.5, 0.2148], ["Ga", 0.1667, 0.8333, 0.2148], ["Ga", 0.0, 0.0, 0.2148], ["Ga", 0.1667, 0.3333, 0.2148], ["Ga", 0.3333, 0.6667, 0.2148], ["Ga", 0.3333, 0.1667, 0.2148], ["Ga", 0.5, 0.5, 0.2148], ["Ga", 0.6667, 0.8333, 0.2148], ["Ga", 0.5, 0.0, 0.2148], ["Ga", 0.6667, 0.3333, 0.2148], ["Ga", 0.8333, 0.6667, 0.2148], ["Ga", 0.8333, 0.1667, 0.2148], ["N", 0.1667, 0.6667, 0.2281], ["N", 0.3333, 1.0, 0.2281], ["N", 0.1667, 0.1667, 0.2281], ["N", 0.3333, 0.5, 0.2281], ["N", 0.5, 0.8333, 0.2281], ["N", 0.5, 0.3333, 0.2281], ["N", 0.6667, 0.6667, 0.2281], ["N", 0.8333, 1.0, 0.2281], ["N", 0.6667, 0.1667, 0.2281], ["N", 0.8333, 0.5, 0.2281], ["N", 0.0, 0.8333, 0.2281], ["N", 1.0, 0.3333, 0.2281], ["H", 0.3333, 1.0, 0.2492], ["H", 0.1667, 0.1667, 0.2492], ["H", 0.3333, 0.5, 0.2492], ["H", 0.5, 0.8333, 0.2492], ["H", 0.6667, 0.6667, 0.2492], ["H", 0.6667, 0.1667, 0.2492], ["H", 0.8333, 0.5, 0.2492], ["H", 0.0, 0.8333, 0.2492], ["H", 1.0, 0.3333, 0.2492], ["O", 0.3906, 0.2761, 0.6207], ["Sr", 0.1953, 0.1726, 0.8568], ["Hf", 0.4597, 0.8524, 0.7162], ["O", 0.3724, 0.8615, 0.8021], ["Sr", 0.0697, 0.8246, 0.9269], ["O", 0.3671, 0.7033, 0.8561], ["O", 0.3572, 0.9563, 0.7274], ["Hf", 0.9768, 0.515, 0.7576], ["O", 0.6833, 0.3597, 0.62], ["O", 0.5179, 0.8579, 0.7588], ["Sr", 0.8645, 0.0229, 0.9221], ["O", 0.6911, 0.5438, 0.6625], ["O", 0.1979, 0.3972, 0.8593], ["O", 0.8288, 0.1642, 0.6212], ["Sr", 0.3169, 0.0626, 0.7935], ["O", 0.5645, 0.1537, 0.8122], ["O", 0.8935, 0.9947, 0.7321], ["O", 0.9719, 0.3782, 0.7886], ["O", 0.5077, 0.6564, 0.913], ["Hf", 0.3746, 0.3918, 0.7747], ["Hf", 0.8599, 0.0286, 0.8416], ["O", 0.823, 0.7283, 0.7669], ["O", 0.7326, 0.1557, 0.7731], ["O", 0.6512, 0.3131, 0.9609], ["Sr", 0.6807, 0.2443, 0.7269], ["O", 0.5741, 0.5103, 0.7979], ["Hf", 0.675, 0.5332, 0.7616], ["O", 0.9518, 0.5997, 0.9078], ["O", 0.3409, 0.5621, 0.7892], ["Sr", 0.8875, 0.4545, 0.6554], ["O", 0.9574, 0.0923, 0.8769], ["Sr", 0.9734, 0.1642, 0.7697], ["O", 0.7269, 0.4157, 0.8345], ["O", 0.0141, 0.6898, 0.7341], ["Hf", 0.5522, 0.3471, 0.6506], ["O", 0.4917, 0.5039, 0.9603], ["Hf", 0.8223, 0.4864, 0.937], ["O", 0.6907, 0.8336, 0.9604], ["O", 0.3406, 0.2835, 0.8124], ["Sr", 0.4159, 0.816, 0.923], ["O", 0.3546, 0.6426, 0.6182], ["O", 0.0681, 0.6336, 0.8516], ["O", 0.1981, 0.9386, 0.8361], ["Hf", 0.7593, 0.9167, 0.7016], ["O", 0.671, 0.5119, 0.9154], ["Hf", 0.3178, 0.7115, 0.7724], ["O", 0.6138, 0.2452, 0.674], ["Sr", 0.6185, 0.0485, 0.6529], ["O", 0.5099, 0.5363, 0.7423], ["Sr", 0.8053, 0.6404, 0.8736], ["Sr", 0.9819, 0.8326, 0.8087], ["Hf", 0.1673, 0.7866, 0.705], ["O", 0.8391, 0.2242, 0.838], ["O", 0.5232, 0.5249, 0.8566], ["O", 0.7764, 0.7663, 0.6086], ["Sr", 0.6316, 0.1579, 0.8682], ["O", 0.7838, 0.4378, 0.7732], ["O", 0.4594, 0.2794, 0.7602], ["Hf", 0.6706, 0.1491, 0.9422], ["O", 0.8019, 0.7566, 0.7027], ["O", 0.1283, 0.9566, 0.9722], ["Hf", 0.6049, 0.566, 0.7009], ["O", 0.8155, 0.6428, 0.9618], ["O", 0.106, 0.9281, 0.7039], ["O", 0.1726, 0.3233, 0.9622], ["O", 0.7561, 0.3056, 0.9122], ["O", 0.6459, 0.0174, 0.7053], ["Hf", 0.6699, 0.6749, 0.9358], ["Hf", 0.2433, 0.8052, 0.8554], ["O", 0.436, 0.3967, 0.6817], ["Sr", 0.4748, 0.2951, 0.9173], ["O", 0.5582, 0.7388, 0.7007], ["O", 0.9586, 0.3852, 0.7285], ["O", 0.6956, 0.4784, 0.722], ["Sr", 0.2459, 0.7624, 0.6367], ["O", 0.2625, 0.8718, 0.8934], ["Hf", 0.3617, 0.5373, 0.8797], ["O", 0.3461, 0.8175, 0.6817], ["Hf", 0.5266, 0.3744, 0.8348], ["O", 0.6647, 0.9504, 0.8219], ["Hf", 0.9638, 0.853, 0.7371], ["O", 0.1228, 0.3048, 0.6148], ["O", 0.0857, 0.2967, 0.6697], ["Hf", 0.9865, 0.1555, 0.6404], ["O", 0.4895, 0.0087, 0.9607], ["Sr", 0.1428, 0.4961, 0.8226], ["O", 0.9718, 0.4962, 0.9615], ["O", 0.0562, 0.6887, 0.6721], ["Hf", 0.5773, 0.9954, 0.7927], ["Hf", 0.7785, 0.3036, 0.8068], ["O", 0.0187, 0.5789, 0.617], ["O", 0.0088, 0.0803, 0.8158], ["Sr", 0.2931, 0.1472, 0.7231], ["Sr", 0.0111, 0.4357, 0.887], ["O", 0.2346, 0.5546, 0.9093], ["O", 0.8412, 0.8031, 0.9134], ["O", 0.8091, 0.8237, 0.8413], ["O", 0.3248, 0.3732, 0.9076], ["Sr", 0.1798, 0.4229, 0.7125], ["O", 0.1046, 0.9734, 0.7641], ["O", 0.0319, 0.0169, 0.622], ["O", 0.1252, 0.6529, 0.7835], ["O", 0.4613, 0.2408, 0.8662], ["Sr", 0.9005, 0.7919, 0.6535], ["Sr", 0.5626, 0.702, 0.8228], ["O", 0.4497, 0.9736, 0.6187], ["O", 0.836, 0.9887, 0.665], ["O", 0.2096, 0.2982, 0.75], ["O", 0.8254, 0.1516, 0.9613], ["Sr", 0.3098, 0.4417, 0.643], ["Hf", 0.3103, 0.4848, 0.9408], ["O", 0.3307, 0.6539, 0.9621], ["O", 0.2631, 0.6695, 0.7311], ["O", 0.64, 0.0258, 0.9101]]}, "definitions": "The barrier for holes is the channel's valence edge less the insulator's, and that for electrons is the insulator's conduction edge less the channel's. By our own rule, the glass's valence edge passes over one filled level for every 20 anions, which in oxides usually puts it 0.2 to 0.7 eV under the highest, and with nitrogen can put it further. Its conduction edge passes over up to as many empty levels that are spread over fewer than ten atoms.", "run_times": ["r²SCAN and HSE06 on the channel's crystal (4 atoms): 11 s on 16 vCPUs (Intel Xeon).", "melt, quench and vibrations of the glass with PET-MAD, 6 runs (100 atoms): 870 to 2,480 s each on 4 vCPUs (AMD EPYC, Intel Xeon).", "r²SCAN relaxation of the glass in the DFT code, 6 runs (100 atoms): 321 to 1,198 s each on 16 vCPUs (AMD EPYC, Intel Xeon).", "levels of the glass in the DFT code, once with HSE06 and twice with dielectric-dependent PBE0, 6 runs (100 atoms): 383 to 1,085 s each on 16 vCPUs (AMD EPYC, Intel Xeon).", "melt and quench of the insulator on the channel with PET-MAD, 10 runs (282 atoms): 1,141 to 1,370 s each on 16 vCPUs (AMD EPYC).", "r²SCAN relaxation of the stack in the DFT code, 10 runs (372 atoms): 499 to 1,784 s each on 16 vCPUs (Intel Xeon)."]}